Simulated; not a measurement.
{"formula": "RbF", "space_group": "Pm-3m", "property": "band gap", "method": {"name": "HSE06, without phonons or spin–orbit coupling, but for the values that name the coupling", "program": "dft"}, "notes": ["The remaining notes are on the crystal's structure and ground state.", "A real form can lie above another if it is made at high pressure or temperature. DFT can also misrank two forms, as r²SCAN puts rutile above anatase, and hcp Co above bcc."], "values": {"band_gap_eV": 8.4, "gap_type": "direct", "valence_top_at": "Γ", "conduction_bottom_at": "Γ", "least_direct_gap_eV": 8.4, "band_gap_with_spin_orbit_eV": 8.37}, "measured": ["Measured on RbF (NaCl structure, Fm-3m): band gap 10.3 eV.", "Measured on RbF (rocksalt, Fm-3m): band gap 10.5 eV (80 K, direct, Γ15(3/2)-Γ1 interband threshold, optical absorption).", "Measured on RbF (Fm-3m): band gap 10.3 eV.", "Measured on RbF (NaCl structure, Fm-3m): band gap 10.35 eV.", "Measured on RbF (rock salt, Fm-3m): band gap 10.3 eV (mostly low-temperature values)."], "structure": {"cell": {"a": 3.376}, "sites": [["Rb", "1a", 0, 0, 0], ["F", "1b", 0.5, 0.5, 0.5]], "relaxed_in": "r²SCAN", "starting_structure": "a calculated one from the Materials Project"}, "ground_state": {"method": "r²SCAN", "program": "dft", "energy_above_hull_meV_per_atom": 52, "band_gap_eV": 7.27, "magnetic_order": "none"}, "notes_on_the_results": {"notes": ["The gap with spin–orbit coupling is HSE06's, less the 0.03 eV that the coupling takes from the gap in r²SCAN on this structure.", "The remaining notes are on the crystal's structure and ground state.", "The crystal lies 52 meV per atom above another structure of this formula, a measured one (COD 9008708) in space group Fm-3m."], "on_the_method": {"known_error": "In our tests on 19 halides to which it gave over 6 eV, HSE06 was 2 eV narrower than the measured gap on average."}}, "run_times": {"this_property": ["HSE06 single point with band energies (2 atoms, 128 k-points, bands at 1 k-point): 5 s on 16 vCPUs (AMD EPYC).", "r²SCAN+SOC single point with band energies (2 atoms, 256 k-points, with a search for the band edges over many further k-points): 5 s on 4 vCPUs (AMD EPYC).", "Together these used 1.7 vCPU-minutes.", "Of these, the runs added for a study of the band edges with spin–orbit coupling (methods run: r²SCAN+SOC) used 20 vCPU-seconds.", "A calculation may also rest on runs that weren't added for it."]}}